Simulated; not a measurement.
{"formula": "Ca3Ga3TaSi2O14", "space_group": "P321", "property": "phonon spectrum", "method": {"name": "harmonic phonons by finite displacements in r²SCAN", "program": "The DFT code for the forces and phonopy 4.13 for the interpolation, with our own scripts for the force constants and sums", "known_error": "In our tests of r²SCAN on insulators without moments, the highest optical frequency at Γ, without any longitudinal shift, was typically 1.3% from the measured one (91 crystals) and the entropy at 298 K 1.2% (62), with nine in ten within about 6 and 4%, but one soft polar mode was 30% too low."}, "notes": ["The force constants are from frozen waves at 6 distinct wavevectors, on a superlattice that is at least 16 Å across.", "The LO–TO splitting is from Born charges and ε∞ found by perturbation theory with r²SCAN.", "The optical frequencies at Γ are without the shift of the longitudinal modes.", "The sums over the modes are given whether or not the crystal survives to each temperature, and leave out anharmonicity and thermal expansion.", "An instability between the calculated wavevectors could be missed, as could a weak one to a uniform strain.", "The Debye temperature is that of a Debye spectrum with the same mean frequency, and can lie far from the usual one, which rests on the sound waves.", "The dispersion's lines are in the reciprocal axes of the conventional cell, and run from Γ up to the wave that doubles the primitive cell. A point with * is interpolated, which is least sure for the lowest branches, and can make a real mode imaginary. At ζ = 0 the longitudinal modes have their shift for that direction.", "The values leave out spin–orbit coupling.", "The remaining notes are on the crystal's structure and ground state.", "In a wide-gap oxide of Ti, V, Nb, Ta, Mo or W, the gap in r²SCAN is typically 0 to 15% below the measured edge of absorption, by our tests."], "structure": {"cell": {"a": 8.105, "c": 4.978}, "sites": [["Ca", "3e", 0.4235, 0, 0], ["Ga", "3f", 0.7448, 0, 0.5], ["Ta", "1a", 0, 0, 0], ["Si", "2d", "1/3", "2/3", 0.5511], ["O", "2d", "1/3", "2/3", 0.2304], ["O", "6g", 0.0846, 0.2252, 0.2361], ["O", "6g", 0.1554, 0.679, 0.6903]], "relaxed_in": "r²SCAN", "starting_structure": "a measured one from the Crystallography Open Database"}, "values": {"has_imaginary_modes": false, "highest_frequency_cm-1": 1041, "optical_frequencies_at_gamma_cm-1": [46, 71, 71, 107, 111, 111, 139, 146, 146, 155, 155, 157, 165, 171, 171, 199, 207, 207, 230, 230, 233, 233, 241, 249, 270, 273, 273, 291, 299, 299, 311, 311, 320, 333, 333, 367, 447, 447, 465, 465, 485, 485, 522, 538, 538, 568, 568, 585, 600, 613, 613, 622, 629, 648, 648, 700, 700, 799, 873, 873, 884, 886, 928, 928, 996, 998], "highest_longitudinal_frequency_at_gamma_cm-1": 1039, "frequencies_at_zone_boundary_cm-1": {"M": [36, 56, 69, 76, 76, 90, 99, 111, 113, 122, 134, 139, 148, 157, 173, 174, 183, 187, 194, 203, 209, 220, 227, 227, 234, 255, 264, 266, 268, 276, 292, 298, 302, 317, 320, 321, 330, 336, 368, 450, 453, 456, 480, 494, 494, 526, 549, 562, 569, 584, 596, 602, 605, 608, 619, 622, 653, 676, 702, 703, 799, 872, 885, 886, 907, 925, 964, 997, 997], "A": [38, 38, 88, 88, 95, 101, 101, 108, 117, 117, 128, 151, 151, 162, 162, 180, 180, 191, 192, 206, 211, 211, 214, 218, 218, 238, 250, 252, 252, 272, 288, 288, 288, 292, 332, 332, 356, 356, 378, 455, 455, 460, 460, 504, 504, 511, 532, 532, 574, 576, 576, 581, 581, 601, 644, 653, 653, 695, 695, 712, 816, 877, 877, 888, 892, 917, 917, 1015, 1041], "L": [47, 68, 81, 81, 88, 96, 102, 116, 130, 134, 136, 142, 150, 152, 163, 170, 179, 180, 188, 200, 201, 207, 213, 213, 236, 243, 252, 254, 259, 271, 282, 289, 304, 311, 314, 331, 351, 357, 373, 448, 466, 473, 473, 488, 502, 516, 528, 529, 571, 573, 575, 579, 589, 616, 632, 651, 659, 666, 699, 709, 815, 878, 888, 888, 898, 912, 925, 1020, 1026]}, "dispersion_cm-1": {"(ζ, 0, 0)": {"ζ = 0": [0, 0, 0, 46, 71, 98, 107, 111, 113, 139, 146, 155, 155, 157, 157, 165, 171, 171, 199, 207, 209, 230, 233, 233, 241, 249, 261, 270, 273, 285, 291, 299, 306, 311, 313, 320, 333, 341, 367, 447, 465, 465, 475, 485, 492, 522, 538, 566, 568, 583, 585, 601, 613, 613, 622, 629, 648, 683, 700, 703, 799, 873, 884, 886, 904, 928, 964, 996, 998], "ζ = 1/4*": [24, 34, 48, 70, 74, 93, 99, 107, 116, 132, 135, 142, 152, 156, 170, 172, 176, 185, 191, 210, 210, 219, 231, 234, 239, 247, 260, 265, 278, 284, 288, 296, 303, 315, 319, 321, 334, 335, 368, 449, 458, 459, 478, 490, 493, 524, 542, 565, 569, 583, 589, 603, 608, 610, 621, 626, 650, 680, 701, 703, 799, 872, 884, 886, 905, 927, 964, 997, 998], "ζ = 1/2": [36, 56, 69, 76, 76, 90, 99, 111, 113, 122, 134, 139, 148, 157, 173, 174, 183, 187, 194, 203, 209, 220, 227, 227, 234, 255, 264, 266, 268, 276, 292, 298, 302, 317, 320, 321, 330, 336, 368, 450, 453, 456, 480, 494, 494, 526, 549, 562, 569, 584, 596, 602, 605, 608, 619, 622, 653, 676, 702, 703, 799, 872, 885, 886, 907, 925, 964, 997, 997]}, "(ζ, ζ, 0)": {"ζ = 0": [0, 0, 0, 46, 71, 98, 107, 111, 113, 139, 146, 155, 155, 157, 157, 165, 171, 171, 199, 207, 209, 230, 233, 233, 241, 249, 261, 270, 273, 285, 291, 299, 306, 311, 313, 320, 333, 341, 367, 447, 465, 465, 475, 485, 492, 522, 538, 566, 568, 583, 585, 601, 613, 613, 622, 629, 648, 683, 700, 703, 799, 873, 884, 886, 904, 928, 964, 996, 998], "ζ = 1/3*": [31, 45, 45, 82, 94, 94, 98, 119, 119, 132, 132, 142, 142, 158, 158, 166, 187, 187, 195, 209, 209, 218, 219, 219, 252, 252, 266, 268, 271, 271, 297, 297, 308, 313, 313, 316, 335, 335, 368, 452, 453, 453, 480, 495, 495, 526, 557, 557, 569, 584, 599, 599, 602, 611, 620, 620, 663, 663, 703, 703, 799, 870, 885, 885, 918, 918, 962, 997, 997], "ζ = 1/2": [36, 56, 69, 76, 76, 90, 99, 111, 113, 122, 134, 139, 148, 157, 173, 174, 183, 187, 194, 203, 209, 220, 227, 227, 234, 255, 264, 266, 268, 276, 292, 298, 302, 317, 320, 321, 330, 336, 368, 450, 453, 456, 480, 494, 494, 526, 549, 562, 569, 584, 596, 602, 605, 608, 619, 622, 653, 676, 702, 703, 799, 872, 885, 886, 907, 925, 964, 997, 997]}, "(0, 0, ζ)": {"ζ = 0": [0, 0, 0, 70, 71, 71, 111, 111, 112, 146, 146, 152, 155, 155, 157, 171, 171, 191, 199, 207, 207, 230, 230, 233, 233, 241, 257, 270, 273, 273, 293, 299, 299, 311, 311, 333, 333, 364, 367, 447, 447, 465, 465, 485, 485, 525, 538, 538, 568, 568, 585, 613, 613, 622, 629, 648, 648, 700, 700, 724, 799, 873, 873, 886, 888, 928, 928, 998, 1039], "ζ = 1/4": [22, 45, 73, 75, 79, 105, 110, 110, 117, 120, 131, 149, 150, 162, 164, 174, 179, 182, 199, 202, 211, 212, 224, 224, 230, 239, 246, 259, 270, 276, 282, 285, 288, 326, 332, 334, 343, 347, 377, 447, 452, 462, 465, 491, 498, 518, 532, 540, 571, 572, 579, 591, 603, 608, 640, 646, 654, 698, 699, 718, 809, 874, 875, 887, 891, 922, 923, 1006, 1040], "ζ = 1/2": [38, 38, 88, 88, 95, 101, 101, 108, 117, 117, 128, 151, 151, 162, 162, 180, 180, 191, 192, 206, 211, 211, 214, 218, 218, 238, 250, 252, 252, 272, 288, 288, 288, 292, 332, 332, 356, 356, 378, 455, 455, 460, 460, 504, 504, 511, 532, 532, 574, 576, 576, 581, 581, 601, 644, 653, 653, 695, 695, 712, 816, 877, 877, 888, 892, 917, 917, 1015, 1041]}}, "density_of_states": {"bin_width_cm-1": 100, "percent_of_modes": [9, 20, 18, 10, 8, 12, 9, 2, 6, 4, 2]}, "mean_frequency_cm-1": 407, "mean_frequency_by_element_cm-1": {"Ca": 188, "Ga": 249, "Ta": 174, "Si": 587, "O": 478}, "debye_temperature_of_the_mean_frequency_K": 781, "widest_gap_cm-1": 75, "branch_groups": [{"branches": 39, "range_cm-1": [0, 378], "kinetic_energy_percent": {"O": 46, "Ca": 23, "Ga": 20}}, {"branches": 6, "range_cm-1": [445, 504], "kinetic_energy_percent": {"O": 84, "Si": 12}}, {"branches": 15, "range_cm-1": [511, 724], "kinetic_energy_percent": {"O": 84}}, {"branches": 1, "range_cm-1": [799, 816], "kinetic_energy_percent": {"O": 96}}, {"branches": 6, "range_cm-1": [870, 964], "kinetic_energy_percent": {"O": 76, "Si": 23}}, {"branches": 2, "range_cm-1": [996, 1041], "kinetic_energy_percent": {"O": 55, "Si": 45}}], "zero_point_energy_meV_per_atom": 75.7, "vibrational_free_energy_meV_per_atom": {"50 K": 75, "100 K": 74, "200 K": 64, "298 K": 48, "600 K": -36, "1000 K": -201}, "vibrational_entropy_J_per_K_mol_atoms": {"50 K": 1.6, "100 K": 5.2, "200 K": 12.7, "298 K": 19.1, "600 K": 33.4, "1000 K": 45.3}, "isochoric_heat_capacity_J_per_K_mol_atoms": {"50 K": 3.1, "100 K": 7.8, "200 K": 14.1, "298 K": 17.9, "600 K": 22.5, "1000 K": 24.0}, "isochoric_specific_heat_at_298_K_J_per_g_K": 0.52, "mean_on_site_force_constant_N_per_m": {"Ca": 106, "Ga": 369, "Ta": 530, "Si": 742, "O": 278}, "rms_displacement_along_one_axis_at_298_K_Å": {"Ca": 0.127, "Ga": 0.08, "Ta": 0.071, "Si": 0.08, "O": 0.105}, "rms_displacement_along_one_axis_at_0_K_Å": {"Ca": 0.056, "Ga": 0.038, "Ta": 0.029, "Si": 0.043, "O": 0.059}, "rms_displacement_by_axis_at_298_K_Å": {"Ca": {"c": 0.099, "perpendicular to c": 0.139}, "Ga": {"c": 0.076, "perpendicular to c": 0.081}, "Ta": {"c": 0.065, "perpendicular to c": 0.074}, "Si": {"c": 0.076, "perpendicular to c": 0.081}, "O": {"c": 0.096, "perpendicular to c": 0.109}}}, "measured": ["Measured: heat capacity 450.6 J/(mol K) (single crystal, 300 K).", "Measured: heat capacity 450.6 J/(mol K), or 19.59 J/(K·mol of atoms) (single crystal, 300 K)."], "ground_state": {"method": "r²SCAN", "program": "dft", "energy_above_hull_meV_per_atom": 4, "magnetic_order": "none"}, "notes_on_the_results": {"notes": ["The zone's boundary is listed only where a wave doubles the cell. The softest mode there has 44% of its kinetic energy on Ca, 22% on O, 18% on Ga and 16% on Ta. Ca moves furthest."]}, "run_times": {"this_property": ["r²SCAN single point (23 atoms, 96 k-points): 34 s on 4 vCPUs (Intel Xeon).", "r²SCAN single point, 156 runs: from 8 s (23 atoms, 96 k-points) to 88 s (92 atoms, 24 k-points) on 16 vCPUs, summing to 77 min.", "r²SCAN DFPT permittivity and Born charges with their ground state (23 atoms, 36 k-points, further k-points of its own for the field's response): 72 s on 4 vCPUs (Intel Xeon Platinum 8375C).", "phonopy, phonon spectrum and thermal properties from given force constants (23 atoms): 7 s on 4 vCPUs (AMD EPYC).", "phonopy, phonon density of states from given force constants (23 atoms): 4 s on 4 vCPUs (AMD EPYC).", "phonopy, phonon dispersion from given force constants (23 atoms): 2 s on 4 vCPUs (AMD EPYC).", "Together these used 21 vCPU-hours."]}}